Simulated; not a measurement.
{"formula": "Tl2PmP2S7", "space_group": "C2/m", "property": "refractive index and optical absorption", "method": {"name": "r²SCAN+rVV10 by independent particles, moved to HSE06's gap, without excitons, local fields, phonons or spin–orbit coupling", "program": "our DFT code", "known_error": "We have no test with 4f electrons held in the core, and in our tests on 54 other crystals with direct gaps over 1.2 eV, it missed the refractive index measured below the gap by 3% on average."}, "notes": ["Local fields, which are strong in a molecule or a molecular ion, would lower the index most along its bonds, and can halve the birefringence. If p, d or f levels of Tl form a band edge, spin–orbit coupling mixes them, which can brighten a weak or forbidden transition, though not one that parity forbids, and can shrink the spread between polarisations. The 4f electrons of Pm are held in the core, so every transition from or to them is missing, and the real crystal can absorb light below these onsets.", "The onsets share the error of HSE06's gap. In our tests on six semiconductors with 4f electrons in the core, HSE06's gap was narrower than the measured one, mostly an edge of absorption, by 0.35 eV on average and by up to 0.6.", "Coordinates of k are in the reciprocal axes of the conventional cell.", "The remaining notes are on the crystal's structure and ground state.", "Pm is calculated as trivalent, with its 4f electrons held in the core, so their moment and levels are left out. Its PAW file is pslibrary's, regenerated with an added f projector that was set by agreement with VASP.", "The gap in r²SCAN+rVV10 is usually too narrow, but the 4f levels that are left out, above all Pr's and Tb's, can really lie inside a wide gap, and make the real one narrower still.", "The ground state's values with spin–orbit coupling are our DFT code's without it, plus the changes that VASP finds in r²SCAN, since our DFT code can't add it with our PAW files that hold 4f electrons in the core."], "structure": {"cell": {"a": 20.47, "b": 6.632, "c": 9.3, "beta": 108.52}, "sites": [["Tl", "4i", 0.0119, 0, 0.2578], ["Tl", "4i", 0.3189, 0, 0.6872], ["Pm", "4i", 0.344, 0, 0.1625], ["P", "4i", 0.1643, 0, 0.0591], ["P", "4i", 0.4511, 0, 0.5257], ["S", "4i", 0.2178, 0, 0.9054], ["S", "4i", 0.2303, 0, 0.275], ["S", "4i", 0.4809, 0, 0.7523], ["S", "8j", 0.1005, 0.25, 0.5754], ["S", "8j", 0.1014, 0.2456, 0.0229]], "relaxed_in": "r²SCAN+rVV10", "starting_structure": "a guess, made by putting other elements into another crystal's structure, and relaxing or resizing it with learned potentials"}, "values": {"refractive_index_at_long_wavelengths": 2.42, "electronic_permittivity": 5.85, "refractive_index_at_589_nm": 2.54, "refractive_index_at_589_nm_by_polarisation": {"at 17° from a": 2.46, "along b": 2.58, "at 36° from c": 2.6}, "birefringence_at_long_wavelengths": 0.124, "birefringence_at_589_nm": 0.141, "abbe_number": 15, "onset_of_direct_absorption_at_1_per_μm_eV": 3.42, "onset_above_band_gap_eV": 0.4, "onset_of_direct_absorption_at_10_per_μm_eV": 4.02, "direct_absorption_at_589_nm_per_μm": 0, "efficiency_of_an_ideal_solar_cell_0.5_μm_thick_by_direct_absorption_percent": 2.1}, "ground_state": {"method": "r²SCAN+rVV10", "program": "our DFT code", "energy_above_hull_meV_per_atom": 0, "magnetic_order_without_4f_moments": "none"}, "notes_on_the_results": {"notes": ["Every transition is moved up by 0.65 eV, which makes the least direct gap 3.04 eV, as in HSE06. That is also its band gap, to within 0.02 eV.", "The transition across r²SCAN+rVV10's least direct gap, at a point near k = (0.37, 0, −0.43), is weak: its Kane energy 2|p|²/m is 0.06 eV, as a mean over polarisations. The first transition at that point whose mean Kane energy is 1 eV or more lies 1.52 eV higher.", "Direct absorption that is under 1 per μm, but can still matter in a thick piece, begins at the least direct gap of 3.04 eV.", "Some polarisation reaches 1 per μm at 3.24 eV, and at 3.60 eV all of them do, a spread of 0.36 eV. The first polarisation lies along b and the last along c, 90° apart.", "Up to 10 eV, the mean ε₂, smoothed by 0.1 eV, has a peak of 12 at 6.0 eV.", "Sunlight (AM1.5G) offers 1.7 mA/cm² above the band gap of 3.03 eV, of which a film 500 nm thick on a mirror, with no reflection at its front, absorbs 0.8. With only the radiative loss of a perfect absorber with that gap, a film's efficiency would be 2.1%."]}, "run_times": {"this_property": ["Our DFT code, HSE06 single point with band energies (24 atoms, 16 k-points, bands at 6 k-points): 1.9 min on 32 vCPUs (AMD EPYC).", "Our DFT code, r²SCAN+rVV10 single point with independent-particle optics (24 atoms, 36 k-points, 208 bands, k·p interpolation between the k-points): 27 s on 16 vCPUs (AMD EPYC).", "Our DFT code, r²SCAN+rVV10 single point with independent-particle optics (24 atoms, 36 k-points, 1 k-point for the optics, 52 empty bands): 18 s on 16 vCPUs (AMD EPYC).", "Together these used 71 vCPU-minutes."]}}